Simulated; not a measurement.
{"formula": "PdPt3Se8", "space_group": "R-3m", "property": "one free layer's structure and bands, and the energy to peel it off the crystal", "method": {"name": "r²SCAN+rVV10, with HSE06 for the gap that is marked so", "program": "dft", "known_error": "In our tests its exfoliation energies lay within the wide scatter of measurements for three crystals and 35% under the one measurement for a fourth, the gaps of 11 monolayers were on average a fifth narrower than tunnelling spectra give on a substrate (which itself narrows them), and the ionisation energies of three dichalcogenides were within 0.15 eV of the usual values on a substrate, so that with the narrow gaps their affinities came out 0.4 to 0.6 eV too large, while wide-gap BN's ionisation energy was 1.5 eV too small. Those tests were all without HSE06."}, "notes": ["The layer's other figures leave out spin–orbit coupling.", "The shortest contact between the crystal's layers is Se–Se.", "The layer was relaxed with about 14 Å of vacuum between its images, keeping its symmetry, and wasn't tested for distortions or unstable vibrations. Its cell is converged to about 0.3% by its stress, with any steps made between relaxations in fixed cells.", "The space group and the ground state are the bulk crystal's, as are the sizes of the errors in the later notes, though their warnings about the method hold for the layer too."], "caution": "Some of these results are doubtful; see the notes after them.", "structure": {"free_layer": {"layer_group_in_its_standard_setting": "p-3m1", "cell": {"a": 7.359, "b": 7.359, "gamma": 120.0}, "columns": ["element", "x", "y", "height_Å"], "atoms": [["Pd", 0.0, 0.0, 0.0], ["Pt", 0.0, 0.5, 0.0], ["Pt", 0.5, 0.0, 0.0], ["Pt", 0.5, 0.5, 0.0], ["Se", 0.3333, 0.6667, -1.329], ["Se", 0.3341, 0.1671, -1.328], ["Se", 0.8329, 0.1671, -1.328], ["Se", 0.8329, 0.6659, -1.328], ["Se", 0.1671, 0.3341, 1.328], ["Se", 0.1671, 0.8329, 1.328], ["Se", 0.6659, 0.8329, 1.328], ["Se", 0.6667, 0.3333, 1.329]], "relaxed_in": "r²SCAN+rVV10"}, "bulk_crystal": {"cell": {"a": 7.375, "c": 17.226}, "sites": [["Pd", "3a", 0, 0, 0], ["Pt", "9e", 0.5, 0, 0], ["Se", "6c", 0, 0, 0.2564], ["Se", "18h", 0.1662, 0.8338, 0.5897]], "relaxed_in": "r²SCAN+rVV10", "starting_structure": "a calculated one from the Alexandria database"}}, "values": {"exfoliation_energy_meV_per_Å2": 20.3, "exfoliation_energy_meV_per_atom": 80, "exfoliation_energy_from_a_better_stacking_meV_per_Å2": 23.1, "layer_band_gap_eV": 1.02, "layer_gap_is_direct": false, "layer_least_direct_gap_eV": 1.32, "layer_valence_top_at": "Γ", "layer_conduction_bottom_at": "M", "layer_band_gap_hse06_eV": 1.34, "layer_band_gap_with_spin_orbit_eV": 0.83, "layer_ionisation_energy_eV": 5.9, "layer_electron_affinity_eV": 4.87, "layer_magnetic_order": "none", "layer_thickness_between_outermost_nuclei_Å": 2.66, "layer_strain_when_freed_percent": -0.2, "layer_spacing_in_the_crystal_Å": 5.74, "shortest_contact_between_layers_Å": 3.75}, "ground_state": {"method": "r²SCAN+rVV10", "program": "dft", "energy_above_hull_meV_per_atom": 18, "magnetic_order": "none"}, "notes_on_the_results": {"notes": ["By an estimate from runs of rigid layers, the crystal would gain 2.8 meV/Å² by sliding its layers to another stacking.", "Where the edges lie is less sure than the gap, since other valleys may come close.", "In HSE06, by the DFT code, at the same positions and without spin–orbit coupling, the layer's gap is 1.34 eV, indirect by 0.43 eV. The crystal's gap in HSE06 is 0.13 eV.", "In the DFT code's r²SCAN+rVV10, the layer's gap is 0.83 eV with spin–orbit coupling and 1.02 eV without.", "The remaining notes are on the crystal's structure and ground state.", "The crystal's relaxation began in space group C2/m with 12 atoms in the primitive cell, and ended within 0.03 Å of the higher symmetry of space group R-3m.", "The ground state's bands, in r²SCAN+rVV10, touch or overlap only slightly, and that functional can close a real gap."]}, "run_times": {"this_property": ["r²SCAN+rVV10 single point, 10 runs (12 atoms, 768 k-points): 17 to 60 s each on 16 vCPUs (AMD EPYC), summing to 6.2 min.", "r²SCAN+rVV10 single point, 3 runs (12 atoms, cell with vacuum): from 12 s (9 k-points) to 33 s (64 k-points) on 4 vCPUs (AMD EPYC), summing to 58 s.", "r²SCAN+rVV10 relaxation in a fixed cell, 3 runs (12 atoms, 64 k-points, cell with vacuum, 4 steps): 13 to 15 s each on 16 vCPUs (AMD EPYC), summing to 41 s.", "r²SCAN+rVV10 single point with band energies, 10 runs (12 atoms, 9 k-points, cell with vacuum): from 9 s (bands at 15 k-points) to 14 s (bands at 22 k-points) on 16 vCPUs (AMD EPYC), summing to 1.9 min.", "HSE06 single point with band energies (12 atoms, 36 k-points, bands at 2 k-points, cell with vacuum): 45 s on 32 vCPUs (AMD EPYC).", "HSE06 single point with band energies, 3 runs (12 atoms, 4×4×4 k-mesh): from 65 s (bands at 2 k-points) to 84 s (bands at 11 k-points) on 16 vCPUs (AMD EPYC), summing to 3.7 min.", "HSE06 single point (12 atoms, 4×4×4 k-mesh): 54 s on 16 vCPUs (AMD EPYC).", "r²SCAN+rVV10+SOC single point with band energies, 2 runs (12 atoms, 9 k-points, cell with vacuum): 15 s (with a search for the band edges over many further k-points) and 22 s (bands at 10 k-points) on 16 vCPUs (AMD EPYC).", "Together these used 4.2 vCPU-hours."]}}